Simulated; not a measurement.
{"material": "amorphous Sb₉Te₅₄Se₃₇", "nominal_atomic_percent": {"Sb": 9.0, "Se": 37.0, "Te": 54.0}, "how_its_cells_were_made": "A learned potential (a NEP) cooled 6 melts of about 99 atoms (starting temperature 1200 K) at 0.7 K/ps, under 0.3 GPa, and another, PET-MAD, annealed them. VASP, in r²SCAN+rVV10 without spin, then relaxed each glass's atoms and volume at 0 K. The melts were cooled under a load, which was chosen to bring six trial glasses near their measured densities. So fast a quench leaves more disorder than a real glass has, and the composition may really crystallise or unmix.", "cells": 6, "density": {"method": "The volume that VASP's r²SCAN+rVV10 gave after the learned potential's quench.", "known_error": "It was about 4% under the measured density in 32 chalcogenide glasses and films.", "g_per_cm3": 5.37}, "thermal_conductivity": {"method": "Calculated by the harmonic theory of Allen and Feldman, in r²SCAN+rVV10 without spin, by our plane-wave PAW DFT code. That relaxed each cell's atoms again at its volume, to 0.003 eV/Å, and found its force constants by perturbation theory, at 300 eV and Γ. They were interpolated to 4×4×4 wavevectors. The long-ranged forces of the Born charges are left out in every cell, and the levels there are smeared by 0.05 eV. A mode's diffusivity sums its couplings to the others by the heat flux, and we gave that sum's delta function a Gaussian's standard deviation of 0.27 to 0.29 meV, which is four spacings of the lower half of the modes. The modes have Bose–Einstein statistics, and the structure is frozen at every temperature. Anharmonicity, the long free paths of sound waves, any electrons' heat and a film's interfaces are left out.", "known_error": "It usually reads low, and it failed its check on changes. For about 35 chalcogenide glasses and films at room temperature, it gave a median of about 0.75 of the measured value, and 0.6 to 1.15 for eight in ten. Most bulk selenides read about 0.7, as did Ge₂Sb₂Te₅, the best-measured film, while one laboratory's films and two Te-rich glasses mostly read high. It followed the changes among bulk Ge–Ga–Se glasses, but among like tellurides it did worse than assuming none. Other temperatures are unchecked, and many such glasses soften or crystallise below 600 K.", "numerical_tests": "In tests on about ten chalcogenide cells, another k-point moved the value at 300 K by up to 4%, and the recommended 500 eV by about 1% at most. Leaving out the Born charges' forces lowered it by 2 to 6%. VASP's force constants, with our own sum, gave 7% more in one cell. Twice the atoms moved GeSe₂'s by −1 ± 3%.", "cautions": ["Some of these results are doubtful; see the notes after them."], "at_300_k_w_per_m_k": 0.144, "its_standard_error_over_the_cells": 0.004, "by_cell_at_300_k_w_per_m_k": {"1": 0.15, "2": 0.143, "3": 0.157, "4": 0.131, "5": 0.136, "6": 0.145}, "thermal_diffusivity_at_300_k_mm2_per_s": 0.12, "by_temperature_w_per_m_k": {"100 K": 0.135, "150 K": 0.14, "200 K": 0.142, "250 K": 0.143, "300 K": 0.144, "400 K": 0.144, "500 K": 0.144, "600 K": 0.145}, "notes_on_the_results": {"cautions": ["In cells 1 and 3, some interpolated modes away from Γ are imaginary, and are left out.", "In cell 1, halving or doubling the Gaussian changes the value at 300 K by 11%.", "In cell 1, halving or doubling the Gaussian changes the value at 100 K by 12%.", "Cell 1: Its response to a field was very uneven, or off by over 10% by the program's estimate, so it was run again without the field.", "Cell 6: It had an imaginary mode of 8.7 cm⁻¹ at Γ, and was pushed along that and relaxed again."]}}, "minimum_thermal_conductivity": {"method": "Cahill and Pohl's formula, for comparison, with the speeds of sound from Voigt's averages of VASP's r²SCAN+rVV10 elastic constants. For those a learned potential proposed how the ions follow a strain.", "known_error": "It reads high. For about 35 chalcogenides, the value at 300 K was a median 1.3 times the measured one, and 1.1 to 2.1 for eight in ten. Such cells' Young's moduli average about 14% under the measured ones, so the speeds are probably a little low.", "longitudinal_and_transverse_speeds_km_per_s": [2.11, 1.14], "at_300_k_w_per_m_k": 0.23, "at_high_temperature_w_per_m_k": 0.23}, "thermodynamics": {"method": "Our harmonic sums over the same r²SCAN+rVV10 modes of our DFT code, at constant volume.", "known_error": "They weren't checked against measurements. They leave out anharmonicity, expansion, the glass transition and the configurational entropy.", "heat_capacity_j_per_g_k": {"100 K": 0.187, "150 K": 0.207, "200 K": 0.216, "250 K": 0.22, "300 K": 0.223, "400 K": 0.225, "500 K": 0.226, "600 K": 0.227}, "vibrational_entropy_at_300_k_j_per_k_and_mole_of_atoms": 49.2, "zero_point_energy_mev_per_atom": 18.7}, "vibrations": {"method": "Our sums over the same harmonic r²SCAN+rVV10 modes and Allen–Feldman diffusivities of our DFT code, with the cells pooled. A participation ratio is 1 where all atoms share a mode's energy equally.", "known_error": "They weren't checked against measurements. In four cells of various glasses, VASP's wavenumbers agreed within about 5 cm⁻¹ (root mean square). So small a cell describes the lowest band poorly, and overstates a localised mode's participation ratio.", "columns": ["per cent of the modes", "their mean diffusivity in mm²/s", "per cent of the conductivity at 300 K", "their mean participation ratio at Γ"], "by_wavenumber_per_cm": {"0 to 20": [4.2, 0.423, 15.2, 0.43], "20 to 40": [13.2, 0.253, 28.5, 0.49], "40 to 60": [15.5, 0.179, 23.6, 0.48], "60 to 80": [14.7, 0.125, 15.6, 0.45], "80 to 100": [11.8, 0.086, 8.6, 0.35], "100 to 120": [6.8, 0.045, 2.6, 0.2], "120 to 140": [4.9, 0.029, 1.2, 0.11], "140 to 160": [6.2, 0.027, 1.4, 0.12], "160 to 180": [7.3, 0.024, 1.4, 0.12], "180 to 200": [6.5, 0.024, 1.3, 0.12], "200 to 220": [6.2, 0.014, 0.7, 0.08], "220 to 240": [2.0, 0.004, 0.1, 0.04], "240 to 260": [0.6, 0.0, 0.0, 0.02], "260 to 280": [0.2, 0.0, 0.0, 0.02]}}, "run_times": ["r²SCAN+rVV10 relaxation, perturbation theory with a field and Allen–Feldman sums in our DFT code (96 atoms): 1,436 s on 16 vCPUs (AMD EPYC).", "r²SCAN+rVV10 relaxation, perturbation theory and Allen–Feldman sums in our DFT code, 6 runs (96 to 102 atoms): 826 to 6,619 s each on 16 vCPUs (AMD EPYC)."]}